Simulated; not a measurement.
{"formula": "ThCl4", "space_group": "I4_1/amd", "property": "point defect", "of": {"defect": "interstitial Li"}, "method": {"name": "HSE06 supercell at one k-point, with the atoms held where r²SCAN+rVV10 left them after a search in PBEsol, and corrected for its size", "program": "VASP 6.6.1, with our DFT code for the band gap and the permittivities, and pydefect 0.10.1 for the correction"}, "notes": ["Charges from +1 to −1 were calculated, in a supercell of 50 atoms whose images lie 11.3 Å apart. There, at one mean-value k-point, away from Γ, VASP relaxed nine defect structures with PBEsol, and then, with r²SCAN+rVV10, the best at each charge that the defect held. A relaxation stops, often at its first step in the second functional, once it is predicted to gain under 4 meV more in the first or 8 meV in the second, and that gain is counted. One that runs out of steps may have up to 50 meV left. The size correction (after Kumagai and Oba) uses a static permittivity of 6.5 to 11.2 by axis.", "Only the nearest neighbours are listed, so longer bonds may be left out.", "The remaining notes are on the crystal's structure and ground state.", "A real form can lie above another if it is made at high pressure or temperature. DFT can also misrank two forms, as r²SCAN puts rutile above anatase, and hcp Co above bcc.", "The gap of a halide in r²SCAN+rVV10 is typically 25 to 35% too narrow, by our tests.", "With spin–orbit coupling a gap in r²SCAN+rVV10 is usually too narrow, so it needn't be nearer the real one than the gap without."], "caution": "Some of these results are doubtful; see the notes after them.", "values": {"host_band_gap_eV": 5.32, "stable_charges": [1, 0], "further_charges_may_be_stable": true, "transition_levels": [{"charges": "+1/0", "above_valence_band_eV": null, "below_conduction_band_eV": null}]}, "structure": {"origin_choice": 2, "cell": {"a": 8.508, "c": 7.46}, "sites": [["Th", "4a", 0, 0.75, 0.125], ["Cl", "16h", 0, 0.0629, 0.2024]], "relaxed_in": "r²SCAN+rVV10", "starting_structure": "a measured one from the Crystallography Open Database"}, "ground_state": {"method": "r²SCAN+rVV10", "program": "our DFT code", "energy_above_hull_meV_per_atom": 14, "magnetic_order": "none"}, "notes_on_the_results": {"notes": ["VASP then ran HSE06 on three of the defect's structures and on the perfect cell, with the atoms held. Those are the states that were stable in r²SCAN or might become so, and the hybrid hasn't tested any other charge. The valence-band top is the perfect cell's highest level, moved by r²SCAN's step from its k-point to the true top, and the gap of 5.3 eV is HSE06's by our DFT code. These values leave out spin–orbit coupling, which narrows the ground state's gap by 0.13 eV.", "As the Fermi level rises through the gap, the defect's charge goes from +1 to 0. (+1/0) isn't settled: at a charge of 0, the study in r²SCAN, with self-interaction taken out, traps its electron, and the hybrid binds it less than that study does, and by under 0.6 eV if at all, on a structure from that study. It isn't known whether the defect can turn negative.", "Counting from the valence-band top, the study from r²SCAN+rVV10's energies, in the same gap, has (+1/0) at 4.37 eV. That study's energy at a charge of 0 isn't plain r²SCAN's, whose self-interaction tends to spread a carrier. The trapped electron's energy is taken from its orbital, as calculated in the same structure without that carrier.", "At a charge of +1, it has 6 Cl at 2.35 to 2.62 Å.", "With self-interaction taken out, the study in r²SCAN traps an electron 0.94 eV from the conduction-band bottom, at a charge of 0. Methods can differ by half an eV or more on such a carrier, even on one structure.", "Much of the conduction-band bottom lies on Th, whose 5f levels r²SCAN+rVV10 misplaces, so the defect's levels are less sure than usual.", "These further numbers aren't settled. A state at a charge of 0 isn't counted, since a carrier is bound less than in r²SCAN with its self-interaction taken out. If it is counted, then by HSE06's own states, at +1 and 0, (+1/0) lies 0.14 eV below the conduction-band bottom.", "No starting structure put a second electron into the first one's distortion, so a state with two may lie lower than any here, which would deepen its level or add one.", "HSE06 often makes so wide a gap too narrow, by a few tenths of an eV or, in the widest, by over 2 eV, so levels may lie further from one edge or both than is given, and one just inside the true gap may be missed.", "The remaining notes are on the crystal's structure and ground state.", "The crystal lies 14 meV per atom above another structure of this formula, one from the Materials Project in space group I4_1/a."], "on_the_method": {"known_error": "This sort of defect wasn't checked systematically, but donors' levels deeper than 0.1 eV were 0.3 eV from measured ones on average, and anion vacancies' 0.5 eV."}}, "run_times": {"this_property": ["Our DFT code, r²SCAN single point, 2 runs (10 atoms): 5 s (32 k-points) and 11 s (144 k-points) on 4 vCPUs (AMD EPYC).", "Our DFT code, r²SCAN single point with band energies, 3 runs (10 atoms, 32 k-points): from 6 s (bands at 17 k-points) to 11 s (bands at 18 k-points) on 4 vCPUs (AMD EPYC), summing to 25 s.", "Our DFT code, HSE06 single point with band energies, 2 runs (10 atoms, 3×3×3 k-mesh): 25 s (bands at 1 k-point) and 33 s (bands at 2 k-points) on 16 vCPUs (AMD EPYC).", "Our DFT code, r²SCAN single point with band energies (10 atoms, 4×4×4 k-mesh, bands at 4 k-points): 8 s on 4 vCPUs (AMD EPYC).", "Our DFT code, r²SCAN DFPT Γ-point phonons, permittivity and Born charges with their ground state (10 atoms, 32 k-points, further k-points of its own for the field's response): 18 s on 16 vCPUs (AMD EPYC).", "pydefect, finite-size charge corrections, 14 runs: 2 to 3 s each on 4 vCPUs, summing to 31 s.", "Its runs, timed or not, include those on the perfect crystal, and the semilocal search for the defect's structures."]}}